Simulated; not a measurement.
{"formula": "Hg3CdS4", "space_group": "I-42m", "property": "point defect", "of": {"defect": "interstitial Hg"}, "method": {"name": "HSE06 supercell at one k-point, with the atoms held where r²SCAN+rVV10 left them after a search in PBEsol, and corrected for its size", "program": "VASP 6.6.1, with our DFT code for the band gap and the permittivities, and pydefect 0.10.1 for the correction", "known_error": "This sort of defect wasn't checked systematically, but donors' levels deeper than 0.1 eV were 0.3 eV from measured ones on average, and anion vacancies' 0.5 eV."}, "notes": ["Charges from +2 to 0 were calculated, in a supercell of 48 atoms whose images lie 11.0 Å apart. There, at one mean-value k-point, away from Γ, VASP relaxed seven defect structures with PBEsol, and then, with r²SCAN+rVV10, the best at each charge that the defect held. A relaxation stops, often at its first step in the second functional, once it is predicted to gain under 4 meV more in the first or 8 meV in the second, and that gain is counted. One that runs out of steps may have up to 50 meV left. The size correction (after Kumagai and Oba) uses a static permittivity of 18.3 to 18.4 by axis, from our DFT code's perturbation theory with r²SCAN. That functional gives this crystal a direct gap of only 0.24 eV, so the permittivity is a rough one, from a coarse k-mesh that avoids the points of high symmetry.", "A shallow level's depth isn't the hybrid's own, since the model takes its mass and permittivity from the study in r²SCAN.", "The remaining notes are on the crystal's structure and ground state.", "The ground state's two gaps alone don't show whether spin–orbit coupling has inverted the bands."], "caution": "Some of these results are doubtful; see the notes after them.", "values": {"host_band_gap_eV": 0.82, "stable_charges": [2, 1, 0], "further_charges_may_be_stable": true, "transition_levels": [{"charges": "+2/+1", "above_valence_band_eV": 0.81, "below_conduction_band_eV": 0.01, "kind": "shallow donor"}, {"charges": "+1/0", "above_valence_band_eV": 0.82, "below_conduction_band_eV": 0.0, "kind": "shallow donor"}]}, "structure": {"cell": {"a": 5.883, "c": 11.767}, "sites": [["Hg", "2a", 0, 0, 0], ["Hg", "4d", 0, 0.5, 0.25], ["Cd", "2b", 0, 0, 0.5], ["S", "8i", 0.2484, 0.2484, 0.3758]], "relaxed_in": "r²SCAN+rVV10", "starting_structure": "a calculated one from the Alexandria database"}, "ground_state": {"method": "r²SCAN+rVV10", "program": "our DFT code", "energy_above_hull_meV_per_atom": 35, "magnetic_order": "none"}, "notes_on_the_results": {"notes": ["VASP then ran HSE06 on two of the defect's structures and on the perfect cell, with the atoms held. Those are the states that were stable in r²SCAN or might become so, and the hybrid hasn't tested any other charge. The valence-band top is the perfect cell's highest level, moved by r²SCAN's step from its k-point to the true top, and the gap of 0.8 eV is HSE06's by our DFT code. These values leave out spin–orbit coupling, which narrows the ground state's gap by 0.05 eV.", "As the Fermi level rises through the gap, the defect's charge goes from +2 to +1, then 0. (+2/+1) is shallow: no deeper state of its electron was found, and a hydrogen-like model with a calculated band mass of 0.07 free-electron masses binds it by roughly 0.011 eV. (+1/0) is shallow: no deeper state of its electron was found, and a hydrogen-like model with a calculated band mass of 0.07 free-electron masses binds it by under 0.01 eV. No negative state was found to be stable in the gap.", "Counting from the valence-band top, the study from r²SCAN+rVV10's energies, in the same gap, has (+2/+1) shallow, about 0.011 eV from the conduction-band bottom by a hydrogen-like model; (+1/0) shallow, under 0.01 eV from the conduction-band bottom by a hydrogen-like model.", "At a charge of +2, it has 4 S at 2.58 to 2.63 Å and 2 Cd at 3.08 to 3.11 Å.", "No run was made at a negative charge, since the search stops where PBEsol shows no level of the defect's own for more electrons, so such a state isn't ruled out.", "Only its likeliest places were calculated, so a lower one may have been missed. With so narrow a gap in r²SCAN the bands are far from parabolic, so the band mass is rough, and so is a shallow level's depth. Only the nearest neighbours are listed, so longer bonds may be left out.", "The remaining notes are on the crystal's structure and ground state.", "In r²SCAN+rVV10, a gap as narrow as this crystal's is often half the real one, or less."]}, "run_times": {"this_property": ["Our DFT code, r²SCAN single point, 2 runs (8 atoms): 7 s (200 k-points) and 10 s (75 k-points) on 4 vCPUs.", "Our DFT code, r²SCAN single point with band energies, 3 runs (8 atoms): from 7 s (147 k-points, bands at 3 k-points) to 22 s (147 k-points, bands at 70 k-points) on 4 vCPUs, summing to 37 s.", "Our DFT code, HSE06 single point (8 atoms, 75 k-points): 35 s on 16 vCPUs (AMD EPYC).", "Our DFT code, HSE06 single point with band energies (8 atoms, 75 k-points, bands at 3 k-points): 58 s on 16 vCPUs (AMD EPYC).", "Our DFT code, r²SCAN DFPT permittivity and Born charges with their ground state (8 atoms, 75 k-points): 9.1 min on 4 vCPUs (AMD EPYC).", "Our DFT code, r²SCAN DFPT Γ-point phonons with their ground state (8 atoms, 75 k-points): 7.1 min on 16 vCPUs (AMD EPYC).", "pydefect, finite-size charge corrections, 9 runs: 2 to 3 s each on 4 vCPUs (AMD EPYC), summing to 22 s.", "Its runs, timed or not, include those on the perfect crystal, and the semilocal search for the defect's structures."]}}